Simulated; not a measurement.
{"formula": "InNbO4", "space_group": "P2/c", "property": "the elastic constants, and the bulk, shear and Young's moduli", "method": {"name": "small strains, starting from the crystal as relaxed in rev-vdW-DF2", "program": "VASP 6.6.1", "run_in": "rev-vdW-DF2", "as_run": ["VASP strained the relaxed crystal, in rev-vdW-DF2."], "in_general": "The cell is strained slightly along each independent direction, its atoms are relaxed, and the elastic constants are read from the stresses, in the ground state's own method and magnetic order. The moduli are Hill's means for a dense polycrystal at 0 K. They say how a perfect crystal gives at first, and nothing of when it yields or breaks. Our DFT code, VASP or ABINIT gives the forces and stresses, and our own scripts fit the constants to them. Outside our DFT code they also relax the atoms, and they correct VASP's stress for its cutoff."}, "notes": ["VASP strained the relaxed crystal, in rev-vdW-DF2."], "values": {"bulk_modulus_in_GPa": 168, "shear_modulus_in_GPa": 63, "Young's_modulus_in_GPa": 169}, "structure": {"cell": {"a": 4.869, "b": 5.831, "c": 5.175, "beta": 91.01}, "sites": [["In", "2e", 0, 0.1812, 0.25], ["Nb", "2f", 0.5, 0.6771, 0.25], ["O", "4g", 0.2413, 0.1186, 0.5989], ["O", "4g", 0.2849, 0.3983, 0.0616]], "relaxed_in": "rev-vdW-DF2", "starting_structure": "a measured one from the Crystallography Open Database"}, "notes_on_the_results": {"notes": ["Elastic constants in GPa (atoms relaxed under strains of about 1%, x along a and y in the plane of a and b): C₁₁ = 243, C₁₂ = 141, C₁₃ = 140, C₂₂ = 231, C₂₃ = 104, C₃₃ = 270, C₄₄ = 66.7, C₅₅ = 85.6, C₆₆ = 56.8, C₁₅ = 1.5, C₂₅ = −8.6, C₃₅ = 17.8, C₄₆ = −12.4.", "A polycrystal, by Hill's mean: bulk modulus 168 GPa, shear modulus 63.3 GPa, Young's modulus 169 GPa, Poisson's ratio 0.33."]}, "run_times": {"this_calculation": ["The learned potential PET-OMat, finite-difference Hessian to precondition DFT's relaxation, 9 runs (12 atoms): 10 to 13 s each on 4 vCPUs (AMD EPYC), summing to 1.7 min.", "VASP, rev-vdW-DF2 relaxation in a fixed cell for the elastic constants, 9 runs (12 atoms, 120 k-points): from 2.6 min (2 steps) to 9.2 min (4 steps) on 16 vCPUs (AMD EPYC), summing to 55 min.", "Together these used 15 vCPU-hours."]}}